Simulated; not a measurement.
{"subject": "A step of wet etching: the Si–Si bond of SiH₃–SiH₃, attacked in water by HO₂⁻, keeping its O–O bond, with 3 further water molecules", "context": "The cluster is a free molecule that stands for one site of silicon, with no lattice to hold it. The etchant is met in the SC-1 clean. Clusters and etchants are crossed systematically, so this needn't be a workable etch, and one step's rate isn't a film's etch rate.", "cluster_smiles": "[SiH3:1][SiH3:2]", "etchant_smiles": "[O-:3]O", "numbered_atoms": "1 is the centre, 2 leaves it, and 3 or an atom like it attacks. Protons on N, O, S and halogens are free to move, so the names are of the starting forms.", "total_charge": -1, "method": {"search": "A learned potential (OrbMol-v2), with a correction for the solvent that we fitted to DFT, searched at random for the complexes, intermediates and saddles, with protons passing directly or by way of the other molecules. It kept only paths on which the named etchant breaks the named bond, though a water may bind the centre too, and which leave the cluster's other bonds whole. So an attack by another of the molecules, on another bond or on a capping group may be faster. Most of that search ran on a quicker network that we taught to copy the potential, which then refined the lowest. All structures are closed shells, so no path by way of radicals, or of the solid's own electrons and holes, was searched.", "structures_and_vibrations": "B3LYP-D4 in PySCF, in a C-PCM continuum of water with SMD's radii (but at least 2 Å for metals), then converged the lowest candidates, followed each saddle downhill to both its ends by relaxations in short steps, and gave the vibrations, by differences of its forces. Its basis is def2-SVP on H to F, and def2-TZVP on heavier atoms without the main groups' f functions, with diffuse functions on N, chalcogens and halogens. Every structure, vibration and energy here is from DFT or beyond. ", "energies": "Final energies are single points by PySCF, in the def2-TZVPD basis with density fitting, in SMD's continuum of water at 25 °C, with SMD18's radii for Br and I and at least 2 Å for each metal. Elements past Kr have def2's scalar-relativistic core potentials, and there is no other relativity, no spin–orbit coupling and no counterpoise correction. The second continuum is C-PCM, with 1.2 times the van der Waals radii (1.32 Å for H, and at least 2.4 Å for metals) and no surface tensions. The values in a vacuum are on the same structures. There most ions with two or more negative charges don't bind their last electrons, which only the basis holds in. CCSD(T) is a composite estimate of its basis limit in a vacuum, with ωB97M-V's solvation energy added: Hartree–Fock in quadruple zeta, MP2's correlation extrapolated from triple and quadruple zeta (both by PySCF), and Psi4's DLPNO-CCSD(T) less its local MP2 in triple zeta, with its normal cut-offs, but for a tight one on pairs and looser ones on triples. The bases are jun-cc-pV(n+d)Z for H, B to F and Al to Cl, cc-pwCVnZ for the d block, and aug-cc-pwCVnZ less its highest diffuse shell for the heavier p block, with core potentials from Cu on. The d block's outer cores and the heavier p block's d shells are correlated, and other cores are frozen. On 14 small reactions of ours, the local approximation was 0.014 eV (0.6% of their mean size) from canonical CCSD(T) on average, and at most 0.04 eV (3%), and bound every complex a little too weakly.", "charges_and_bond_orders": "Charges, Wiberg's bond orders (both in intrinsic atomic orbitals) and frontier levels are ωB97M-V's in SMD. Atoms are numbered by their lines in that point's own structure, and angles are in degrees.", "free_energies": "A free energy adds to each method's energy the zero-point and thermal terms of a rigid rotor and harmonic oscillator, with Grimme's free-rotor entropy for soft modes, at 1 mol/L. Each state is the lowest arrangement that was found for it, with no symmetry number or entropy of conformers, so values are for one bond. Changes of conformer and of hydrogen bonds, the moves of protons away from an intermediate's centre or within the reactants' and products' complexes, and a metal's uptake of water are all taken to be fast.", "barriers_and_rates": "The barrier is the largest rise in free energy along the path, from the separate reactants, their complex, or any intermediate that is reached before that rise's top. B3LYP-D4, with estimated thermal terms, judges which minima off the path are so reached. But where such a minimum seemed deep enough to raise the barrier, and its way in lay within about 30 kJ/mol of that top, ωB97M-V at 25 °C settles it for all methods. Every method's barrier is along the path that is lowest by ωB97M-V, which needn't be its own lowest. Rates are Eyring's, with no tunnelling or recrossing. The continuum is that of pure water at 25 °C at every temperature, which is a rough stand-in for a hot or concentrated bath, and its own entropy is counted in the energy. Bringing molecules together costs a gas's entropy here, so a barrier from the separate reactants probably grows too fast with temperature, by roughly 15 kJ/mol in 100 K, and these rates give no reliable activation energy."}, "known_errors": "These calculations missed their check against measurements, in every method. On 31 measured rates of molecules in water, ωB97M-V's barriers are 13 kJ/mol (17%) off on average, which is over a hundredfold in rate. It orders 49 of 53 clearly different pairs of molecules' rates rightly, but its differences are about as far off as the measured ones are large. Against 19 etch rates of Si, Ge and their compounds, each taken as one site's barrier, it's 27 kJ/mol (30%) off, and orders only 16 of 21 clear pairs rightly, so it doesn't predict selectivities. Its 22 activation energies are 30 kJ/mol (51%) too low on average. No molecule tested an oxidation, fluoride's attack on Si, or any bond of Si or Ge but Si–O, and nothing tested HfO₂, ZrO₂, a low-k film or any III–V compound but AlN. For Si–Si and Si–H bonds, ωB97M-V's barriers are 4 kJ/mol (5%) off on average against five etch rates of silicon, in baths with no oxidant. In our own tests, three new searches in place of the one, with an earlier and less thorough way of following them up, moved 102 barriers by 4 kJ/mol (6%) on average, 13 of them by over 10, and by at most 26. Converging and vibrating the structures again in a triple-zeta basis on every atom moved 21 smaller cases' barriers by 1.2 kJ/mol (1.4%) on average, and by at most 4. The forces leave out the grid's response. Adding it, on a finer grid, moved 34 structures' free energies by 0.3 kJ/mol on average (0.4% of a typical barrier), and by at most 3.", "separate_reactants": {"about": "The zero of every level is the cluster alone at 1 mol/L, and the etchant together with its waters at 1 mol/L, each in the continuum. The etchant's waters are arranged as in a further search, for forms with fewer hydrogen bonds, whose softer vibrations lower the free energy. ", "cluster": {"centre": "Si1", "centre's_charge": 0.39, "centre's_neighbours": [{"atoms": "Si1–Si2", "group": "SiH₃, which leaves", "length_ang": 2.348, "bond_order": 1.01, "charge": 0.39}, {"atoms": "Si1–H3", "group": "H", "length_ang": 1.487, "bond_order": 0.96, "charge": -0.13, "angle_from_the_leaving_atom": 110}, {"atoms": "Si1–H4", "group": "H", "length_ang": 1.487, "bond_order": 0.96, "charge": -0.13, "angle_from_the_leaving_atom": 110}, {"atoms": "Si1–H5", "group": "H", "length_ang": 1.487, "bond_order": 0.96, "charge": -0.13, "angle_from_the_leaving_atom": 110}], "highest_filled_eV": -10.248, "lowest_empty_eV": 1.155}, "etchant_with_its_waters": {"molecules": "HO₂⁻ + 3 H₂O", "highest_filled_eV": -8.871, "imaginary_modes_counted_as_real_per_cm": ["54i"]}}, "mechanism": "associative: the centre takes a new group, and the bond breaks afterwards", "lowest_path_found": [{"point": "the reactants' complex", "molecules": "Si₂H₆ + HO₂⁻ + 3 H₂O", "free_energy_at_25_C_kJ_per_mol": {"ωB97M-V": 39.4, "PBE0-D3(BJ)": 41.4, "r²SCAN-D4": 37.7, "LC-ωPBE-D3(BJ)": 44.9, "CCSD(T)": 44.4, "ωB97M-V in C-PCM": 35.9}, "energy_without_thermal_terms_by_ωB97M-V_kJ_per_mol": -24.1, "centre": "Si1", "centre's_charge": 0.4, "centre's_neighbours": [{"atoms": "Si1–Si2", "group": "SiH₃, which leaves", "length_ang": 2.336, "bond_order": 1.01, "charge": 0.4}, {"atoms": "Si1–H8", "group": "H", "length_ang": 1.485, "bond_order": 0.96, "charge": -0.14, "angle_from_the_leaving_atom": 112}, {"atoms": "Si1–H9", "group": "H", "length_ang": 1.498, "bond_order": 0.93, "charge": -0.17, "angle_from_the_leaving_atom": 110}, {"atoms": "Si1–H10", "group": "H", "length_ang": 1.485, "bond_order": 0.96, "charge": -0.14, "angle_from_the_leaving_atom": 112}]}, {"point": "saddle 1", "what": "Between the two ends of its descents, Si1–O4 forms.", "unstable_mode_per_cm": "39i", "that_mode_mostly_changes": ["Si1–O4"], "free_energy_at_25_C_kJ_per_mol": {"ωB97M-V": 41.6, "PBE0-D3(BJ)": 43.7, "r²SCAN-D4": 40.4, "LC-ωPBE-D3(BJ)": 48.6, "CCSD(T)": 46.7, "ωB97M-V in C-PCM": 35.5}, "energy_without_thermal_terms_by_ωB97M-V_kJ_per_mol": -26.4, "centre": "Si1", "centre's_charge": 0.46, "centre's_neighbours": [{"atoms": "Si1–Si2", "group": "SiH₃, which leaves", "length_ang": 2.346, "bond_order": 0.99, "charge": 0.36}, {"atoms": "Si1–O4", "group": "O(O)", "length_ang": 2.178, "bond_order": 0.21, "charge": -0.52, "hydrogen_bonds_accepted": 2, "angle_from_the_leaving_atom": 84}, {"atoms": "Si1–H8", "group": "H", "length_ang": 1.491, "bond_order": 0.92, "charge": -0.16, "angle_from_the_leaving_atom": 116}, {"atoms": "Si1–H9", "group": "H", "length_ang": 1.531, "bond_order": 0.84, "charge": -0.24, "angle_from_the_leaving_atom": 100}, {"atoms": "Si1–H10", "group": "H", "length_ang": 1.495, "bond_order": 0.92, "charge": -0.17, "angle_from_the_leaving_atom": 117}]}, {"point": "intermediate 1", "what": "an adduct", "molecules": "Si₂H₇O₂⁻ + 3 H₂O", "free_energy_at_25_C_kJ_per_mol": {"ωB97M-V": 33.1, "PBE0-D3(BJ)": 36.4, "r²SCAN-D4": 31.2, "LC-ωPBE-D3(BJ)": 41.7, "CCSD(T)": 38.6, "ωB97M-V in C-PCM": 27.6}, "energy_without_thermal_terms_by_ωB97M-V_kJ_per_mol": -33.0, "centre": "Si1", "centre's_charge": 0.52, "centre's_neighbours": [{"atoms": "Si1–Si2", "group": "SiH₃, which leaves", "length_ang": 2.351, "bond_order": 0.97, "charge": 0.33}, {"atoms": "Si1–O4", "group": "O(O)", "length_ang": 1.964, "bond_order": 0.31, "charge": -0.53, "hydrogen_bonds_accepted": 2, "angle_from_the_leaving_atom": 94}, {"atoms": "Si1–H8", "group": "H", "length_ang": 1.501, "bond_order": 0.89, "charge": -0.18, "angle_from_the_leaving_atom": 120}, {"atoms": "Si1–H9", "group": "H", "length_ang": 1.564, "bond_order": 0.78, "charge": -0.28, "angle_from_the_leaving_atom": 90}, {"atoms": "Si1–H10", "group": "H", "length_ang": 1.495, "bond_order": 0.91, "charge": -0.18, "angle_from_the_leaving_atom": 118}]}, {"point": "held point 1", "what": "No lower saddle was found for this part, in which Si1–Si2 breaks. In its place this is the structure relaxed with Si1–Si2 held apart, from which DFT falls to the bonded side when it's let go.", "force_left_on_that_bond_eV_per_ang": 0.1, "free_energy_at_25_C_kJ_per_mol": {"ωB97M-V": 63.6, "PBE0-D3(BJ)": 75.2, "r²SCAN-D4": 71.9, "LC-ωPBE-D3(BJ)": 88.4, "CCSD(T)": 72.4, "ωB97M-V in C-PCM": 52.4}, "energy_without_thermal_terms_by_ωB97M-V_kJ_per_mol": 5.7, "centre": "Si1", "centre's_charge": 0.97, "centre's_neighbours": [{"atoms": "Si1–Si2", "group": "SiH₃, which leaves", "length_ang": 3.817, "bond_order": 0.07, "charge": -0.3}, {"atoms": "Si1–O4", "group": "O(O)", "length_ang": 1.701, "bond_order": 0.67, "charge": -0.57, "hydrogen_bonds_accepted": 0, "angle_from_the_leaving_atom": 174}, {"atoms": "Si1–H8", "group": "H", "length_ang": 1.481, "bond_order": 0.91, "charge": -0.17, "angle_from_the_leaving_atom": 74}, {"atoms": "Si1–H9", "group": "H", "length_ang": 1.476, "bond_order": 0.93, "charge": -0.16, "angle_from_the_leaving_atom": 73}, {"atoms": "Si1–H10", "group": "H", "length_ang": 1.472, "bond_order": 0.92, "charge": -0.17, "angle_from_the_leaving_atom": 74}], "other_imaginary_modes_counted_as_real_per_cm": ["27i"]}, {"point": "intermediate 2", "what": "an intermediate with the bond broken and a new group on the centre", "molecules": "SiH₄O₂ + SiH₃⁻ + 3 H₂O", "free_energy_at_25_C_kJ_per_mol": {"ωB97M-V": 56.4, "PBE0-D3(BJ)": 64.7, "r²SCAN-D4": 58.0, "LC-ωPBE-D3(BJ)": 80.9, "CCSD(T)": 62.8, "ωB97M-V in C-PCM": 47.5}, "energy_without_thermal_terms_by_ωB97M-V_kJ_per_mol": 4.2, "centre": "Si1", "centre's_charge": 1.02, "centre's_neighbours": [{"atoms": "Si1–Si2", "group": "SiH₃, which leaves", "length_ang": 4.747, "bond_order": 0, "charge": -0.18}, {"atoms": "Si1–O4", "group": "O(O)", "length_ang": 1.689, "bond_order": 0.68, "charge": -0.55, "hydrogen_bonds_accepted": 1, "angle_from_the_leaving_atom": 45}, {"atoms": "Si1–H8", "group": "H", "length_ang": 1.479, "bond_order": 0.92, "charge": -0.17, "angle_from_the_leaving_atom": 65}, {"atoms": "Si1–H9", "group": "H", "length_ang": 1.48, "bond_order": 0.93, "charge": -0.16, "angle_from_the_leaving_atom": 122}, {"atoms": "Si1–H10", "group": "H", "length_ang": 1.48, "bond_order": 0.92, "charge": -0.17, "angle_from_the_leaving_atom": 124}]}, {"point": "saddle 2", "what": "Between the two ends of its descents, H16 moves from O6 to Si2 and H18 moves from O4 to O6.", "unstable_mode_per_cm": "1181i", "that_mode_mostly_changes": ["O6–H16", "Si2–H16"], "free_energy_at_25_C_kJ_per_mol": {"ωB97M-V": 72.4, "PBE0-D3(BJ)": 76.4, "r²SCAN-D4": 64.9, "LC-ωPBE-D3(BJ)": 90.6, "CCSD(T)": 82.4, "ωB97M-V in C-PCM": 61.2}, "energy_without_thermal_terms_by_ωB97M-V_kJ_per_mol": 23.2, "centre": "Si1", "centre's_charge": 1.01, "centre's_neighbours": [{"atoms": "Si1–Si2", "group": "SiH₃, which leaves", "length_ang": 4.035, "bond_order": 0, "charge": -0.02}, {"atoms": "Si1–O3", "group": "O(O)", "length_ang": 1.689, "bond_order": 0.68, "charge": -0.55, "hydrogen_bonds_accepted": 1, "angle_from_the_leaving_atom": 75}, {"atoms": "Si1–H8", "group": "H", "length_ang": 1.478, "bond_order": 0.92, "charge": -0.17, "angle_from_the_leaving_atom": 50}, {"atoms": "Si1–H9", "group": "H", "length_ang": 1.479, "bond_order": 0.93, "charge": -0.16, "angle_from_the_leaving_atom": 88}, {"atoms": "Si1–H10", "group": "H", "length_ang": 1.481, "bond_order": 0.92, "charge": -0.17, "angle_from_the_leaving_atom": 158}], "other_changing_bonds": [{"atoms": "Si2–H16", "length_ang": 1.843, "bond_order": 0.56}, {"atoms": "O4–H18", "length_ang": 1.034, "bond_order": 0.64}, {"atoms": "O6–H16", "length_ang": 1.243, "bond_order": 0.4}, {"atoms": "O6–H18", "length_ang": 1.526, "bond_order": 0.21}]}, {"point": "the products' complex", "molecules": "SiH₅O₃⁻ + SiH₄ + 2 H₂O", "free_energy_at_25_C_kJ_per_mol": {"ωB97M-V": -57.1, "PBE0-D3(BJ)": -32.1, "r²SCAN-D4": -46.1, "LC-ωPBE-D3(BJ)": -38.9, "CCSD(T)": -47.4, "ωB97M-V in C-PCM": -55.3}, "energy_without_thermal_terms_by_ωB97M-V_kJ_per_mol": -124.3, "centre": "Si1", "centre's_charge": 1.03, "centre's_neighbours": [{"atoms": "Si1–Si2", "group": "SiH₄, which leaves", "length_ang": 4.087, "bond_order": 0, "charge": 0.57}, {"atoms": "Si1–O4", "group": "O(O)", "length_ang": 1.893, "bond_order": 0.43, "charge": -0.56, "hydrogen_bonds_accepted": 1}, {"atoms": "Si1–O5", "group": "OH", "length_ang": 1.78, "bond_order": 0.55, "charge": -0.99, "hydrogen_bonds_accepted": 0}, {"atoms": "Si1–H8", "group": "H", "length_ang": 1.502, "bond_order": 0.85, "charge": -0.24}, {"atoms": "Si1–H9", "group": "H", "length_ang": 1.491, "bond_order": 0.89, "charge": -0.22}, {"atoms": "Si1–H10", "group": "H", "length_ang": 1.497, "bond_order": 0.86, "charge": -0.24}]}], "barrier": {"at_25_C_kJ_per_mol": {"ωB97M-V": 72.4, "PBE0-D3(BJ)": 76.4, "r²SCAN-D4": 71.9, "LC-ωPBE-D3(BJ)": 90.6, "CCSD(T)": 82.4, "ωB97M-V in C-PCM": 61.2}, "range_over_the_methods_kJ_per_mol": 29.4, "that_range_as_percent_of_ωB97M-V's_barrier": 41, "by_ωB97M-V_it_runs": "from the separate reactants to saddle 2", "its_parts_by_ωB97M-V_kJ_per_mol": {"energy_in_a_vacuum": -40.2, "the_continuum": 63.4, "zero_point_energy": -4.0, "thermal_enthalpy": -3.4, "minus_T_times_entropy": 56.7}, "the_same_rise_by_the_structures'_B3LYP-D4_kJ_per_mol": 81.4}, "rates": [{"celsius": 25, "barrier_by_ωB97M-V_kJ_per_mol": 72.4, "log10_of_the_rate_per_second_with_1_mol_per_L_of_etchant": {"ωB97M-V": 0.1, "PBE0-D3(BJ)": -0.6, "r²SCAN-D4": 0.2, "LC-ωPBE-D3(BJ)": -3.1, "CCSD(T)": -1.6, "ωB97M-V in C-PCM": 2.1}, "log10_of_the_dilute_rate_constant_from_the_separate_reactants_by_ωB97M-V_L_per_mol_s": 0.1}, {"celsius": 80, "barrier_by_ωB97M-V_kJ_per_mol": 82.7, "log10_of_the_rate_per_second_with_1_mol_per_L_of_etchant": {"ωB97M-V": 0.6, "PBE0-D3(BJ)": 0.0, "r²SCAN-D4": 0.8, "LC-ωPBE-D3(BJ)": -2.0, "CCSD(T)": -0.8, "ωB97M-V in C-PCM": 2.3}}], "net_reaction": {"about": "That bond's reaction with the neutral reagent, between separate molecules in the continuum with no explicit water, each at 1 mol/L but for water, which is pure. Against eight measured equilibria, ωB97M-V's net reactions are 28 kJ/mol (109%) too favourable for the four in which HF replaces a borate's OH, and 6 (47%) off on average for the rest.", "smiles": "OO + [SiH3][SiH3] >> OO[SiH3] + [SiH4]", "free_energy_at_25_C_kJ_per_mol": {"ωB97M-V": -65.2, "PBE0-D3(BJ)": -43.1, "r²SCAN-D4": -58.6, "LC-ωPBE-D3(BJ)": -49.0, "CCSD(T)": -61.1, "ωB97M-V in C-PCM": -69.6}, "energy_without_thermal_terms_by_ωB97M-V_kJ_per_mol": -62.6}, "other_saddles_or_held_points": {"about": "These are the structures' own B3LYP-D4 energies, with no thermal terms, above the reactants' complex. None is on the paths above.", "list": [{"between": ["the products' complex", "intermediate 1"], "is_a_saddle": true, "energy_kJ_per_mol": 56.3, "changing_bonds_ang": ["Si–Si 2.75"]}]}, "starts_in_the_search": 8923, "series": ["Si–SiH₃, with H or SiH₃ on the centre, in which what changes is the number of SiH₃ groups on the centre", "Si–SiH₃, with H or OH on the centre, in which what changes is the number of OH groups on the centre", "Si–SiH₃, with H or F on the centre, in which what changes is the number of F groups on the centre", "MH₃–M′H₃, in which what changes is the elements M and M′", "Si–SiH₃, with H or NH₂ on the centre, in which what changes is the number of NH₂ groups on the centre", "SiH₃–SiH₃ with each etchant"], "structures_ang": {"the separate cluster": ["Si 0.959 0.636 -0.232", "Si -0.959 -0.636 0.233", "H 0.786 1.385 -1.506", "H 1.211 1.614 0.860", "H 2.148 -0.247 -0.360", "H -1.225 -1.594 -0.873", "H -0.777 -1.407 1.492", "H -2.143 0.249 0.387"], "the reactants' complex": ["Si -1.768 -0.552 -1.605", "Si 0.376 -1.382 -2.019", "O 0.840 1.835 -0.785", "O 0.305 0.650 -0.122", "O 0.518 0.428 3.576", "O -1.277 1.560 1.725", "O 2.184 -0.236 1.413", "H -2.188 -0.768 -0.197", "H -2.778 -1.274 -2.442", "H -1.895 0.883 -1.964", "H 0.953 -2.078 -0.841", "H 1.309 -0.326 -2.500", "H 0.345 -2.400 -3.116", "H 1.464 0.095 0.766", "H 1.170 0.127 2.902", "H -0.190 0.834 3.026", "H -0.697 1.217 0.962", "H -2.122 1.096 1.626", "H 2.277 -1.181 1.220", "H 1.176 1.472 -1.624"], "saddle 1": ["Si -1.352 -0.510 -1.429", "Si 0.615 -1.515 -2.220", "O 0.592 1.771 -0.853", "O 0.007 0.631 -0.168", "O 0.700 0.573 3.570", "O -1.257 1.702 1.888", "O 1.989 -0.407 1.265", "H -1.799 -0.907 -0.064", "H -2.400 -1.279 -2.239", "H -1.672 0.863 -1.928", "H 1.200 -2.395 -1.166", "H 1.663 -0.525 -2.587", "H 0.398 -2.378 -3.418", "H 1.259 -0.048 0.679", "H 1.224 0.164 2.846", "H -0.045 0.996 3.088", "H -0.820 1.290 1.080", "H -2.124 1.274 1.948", "H 1.963 -1.367 1.136", "H -0.140 2.069 -1.427"], "intermediate 1": ["Si 0.534 1.851 -0.255", "Si 0.989 0.582 -2.180", "O -1.618 -0.013 -0.008", "O -0.382 0.372 0.657", "O 1.083 -1.857 0.969", "O -1.203 0.910 3.162", "O -1.037 -2.687 -0.570", "H 1.404 1.722 0.962", "H 1.351 3.043 -0.853", "H -0.753 2.609 -0.204", "H 0.501 1.301 -3.397", "H 2.469 0.468 -2.353", "H 0.453 -0.807 -2.268", "H 0.583 -0.995 0.924", "H 1.044 -2.126 1.898", "H -0.212 -2.586 -0.037", "H -0.903 0.729 2.229", "H -2.128 1.180 3.075", "H -0.731 -2.743 -1.488", "H -1.445 -0.953 -0.265"], "held point 1": ["Si 0.108 -0.100 -1.554", "Si -2.854 -1.976 -0.045", "O 2.591 0.149 -2.118", "O 1.335 0.887 -2.195", "O 0.861 1.943 1.276", "O 3.259 1.102 0.278", "O -1.146 0.182 1.945", "H -0.148 -1.240 -2.464", "H -1.029 0.842 -1.513", "H 0.551 -0.581 -0.235", "H -4.122 -2.292 0.749", "H -2.429 -3.426 -0.278", "H -3.541 -1.773 -1.395", "H -1.884 0.616 2.401", "H 0.141 1.304 1.508", "H 0.940 2.524 2.046", "H 3.621 0.420 0.864", "H 2.396 1.368 0.690", "H -1.588 -0.421 1.275", "H 2.940 0.473 -1.233"], "intermediate 2": ["Si 1.881 -1.096 -2.186", "Si -0.472 -1.927 1.852", "O 1.238 -0.030 0.015", "O 0.686 -0.283 -1.312", "O -0.091 2.399 0.534", "O -1.323 1.593 -1.882", "O -1.743 1.574 2.614", "H 2.181 -2.397 -1.549", "H 1.252 -1.267 -3.515", "H 3.103 -0.266 -2.264", "H -1.515 -1.267 2.751", "H -1.382 -2.965 1.216", "H 0.175 -2.810 2.907", "H -1.628 0.608 2.623", "H -0.633 2.349 -0.282", "H 0.486 1.608 0.444", "H -1.087 2.093 -2.678", "H -0.628 0.904 -1.802", "H -1.165 1.879 1.874", "H 0.665 -0.698 0.642"], "saddle 2": ["Si -2.169 1.266 -1.221", "Si 1.481 -0.370 -1.755", "O -1.822 0.508 0.249", "O -1.280 1.525 1.141", "O -1.085 -2.101 1.142", "O 1.171 0.797 1.083", "O 1.295 -1.459 2.502", "H -0.941 1.840 -1.812", "H -2.717 0.163 -2.039", "H -3.175 2.330 -1.000", "H 1.838 0.565 -2.892", "H 2.482 -1.484 -1.985", "H 0.220 -1.004 -2.300", "H 2.053 -1.969 2.180", "H -1.335 -1.218 0.806", "H 1.341 0.352 -0.065", "H 1.819 1.513 1.180", "H -0.276 1.277 1.144", "H -0.245 -1.943 1.628", "H 1.345 -0.588 2.014"], "the products' complex": ["Si -0.229 -1.259 -1.495", "Si 0.041 2.653 -0.344", "O -0.821 -2.542 0.898", "O 0.322 -2.141 0.087", "O -0.607 -0.493 -3.057", "O 1.731 -0.573 1.733", "O -0.872 -0.306 2.591", "H 1.260 -1.147 -1.659", "H -0.997 -2.475 -1.888", "H -0.941 -0.242 -0.659", "H -0.940 2.281 0.705", "H 0.421 4.079 -0.170", "H 1.253 1.809 -0.221", "H 1.287 -1.169 1.063", "H -0.260 0.408 -3.135", "H 2.064 0.176 1.216", "H 0.090 -0.218 2.383", "H -0.953 -1.761 1.490", "H -0.561 2.471 -1.687", "H -1.288 0.449 2.148"]}, "run_times": ["search by a learned potential (OrbMol-v2) plus a model of solvation, 2 runs (12 to 20 atoms): 329 to 1,623 s each on 16 vCPUs (AMD EPYC).", "convergence of saddles, with the descents to their ends, by B3LYP-D4 in C-PCM water, in PySCF, 5 runs (20 atoms): 246 to 610 s each on 8 vCPUs (AMD EPYC).", "relaxation of the lowest candidates by B3LYP-D4 in C-PCM water, in PySCF, 4 runs (20 atoms): 172 to 229 s each on 8 vCPUs (AMD EPYC, Intel Xeon).", "vibrations by B3LYP-D4 in C-PCM water, in PySCF, 7 runs (20 atoms): 269 to 374 s each on 16 vCPUs (AMD EPYC, Intel Xeon).", "def2-TZVPD single points in PySCF, in four functionals in SMD water, and in ωB97M-V also in C-PCM and a vacuum, 13 runs (4 to 20 atoms): 22 to 472 s each on 4 vCPUs (AMD EPYC, Intel Xeon).", "search by a learned potential (OrbMol-v2) plus a model of solvation, 4 runs (4 to 8 atoms): 16 to 105 s each on 4 vCPUs (AMD EPYC).", "relaxation of the lowest candidates by B3LYP-D4 in C-PCM water, in PySCF, 5 runs (4 to 12 atoms): 15 to 139 s each on 4 vCPUs (AMD EPYC, Intel Xeon).", "vibrations by B3LYP-D4 in C-PCM water, in PySCF, 5 runs (4 to 12 atoms): 13 to 170 s each on 4 vCPUs (AMD EPYC)."]}